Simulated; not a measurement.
{"material": "amorphous SiO₂/largely crystalline HfO₂ with an oxide layer of 50% Lu and 50% Mo", "family": "dipole layers between amorphous silica and largely crystalline hafnia", "design": {"dopant": "Lu", "codopant": "Mo", "share": 50}, "added_cations_1e14_per_cm2": {"Lu": 3.63, "Mo": 3.63}, "method": "Learned potentials made this structure. NEP89 quenched the two films, and PET-MAD relaxed them, and then, with every mass set to 25 u, melted the middle of the stack at 5000 K, held it at 3200 K for 4.5 ps, cooled it to 1400 K in 9 ps and then to 100 K, and relaxed it. r²SCAN at 500 eV (PAW, Γ point, dipole correction) then relaxed it for up to 12 steps, towards 0.12 eV/Å. Atoms tagged 0 stayed where the potentials put them, and those tagged 2 moved as one body. The undoped stacks' and crystalline oxides' values were calculated beforehand in the DFT code, with the same PAW files. A threshold shift is the vacuum step of a blank, which is the same stack with a layer of HfO₂, less this stack's.", "check_against_measurements": "This method missed its check: for six elements, differences between mean shifts were 0.32 V off, where 0.25 was allowed and predicting no change gives 0.44. That supports a large change's direction, and not its size. The other quantities are unchecked. No measured shift was compared for Lu. No measured shift was compared for Mo.", "limits": "There is no silicon channel, gate metal or fixed charge, and the layer was put at the interface by hand. The potentials have no explicit long-range electrostatics. PET-MAD's energies favour large dipoles more than r²SCAN's do, so it probably exaggerates differences between layers. The slab's free faces can set its gap. The melt's height is fixed by an assumed volume for each oxide, which the added thickness mostly repeats.", "note": "This is one small glass. Its step scatters from glass to glass by 0.6 to 1.2 V, depending on the layer, so only the mean of many is a prediction. A state's shares are as the DFT code divides it among the atoms, and another division would give other shares.", "zero_of_the_shifts": "The blank only adds HfO₂ to HfO₂, which should shift nothing, yet its vacuum step lies 0.26 ± 0.05 V from that of the stack with no layer, for an unknown cause. So the zero of these shifts is unsure by about that much, and those from the blank were mostly more negative than the measured ones. This layer's mean shift is negative from the blank and positive from the stack with no layer, so the calculation doesn't show which way it moves a threshold.", "threshold_shift_of_all_cells_V": {"mean": -0.122, "standard_error": 0.081, "cells": 127, "mean_from_the_stack_with_no_layer": 0.147}, "r2SCAN": {"vacuum_step_hafnia_less_silica_eV": -1.1, "slab_gap_eV": 2.794, "highest_filled_state_shares": {"Si": 0.0, "O": 0.96, "Hf": 0.03, "Lu": 0.01, "Mo": 0.0}, "lowest_empty_state_shares": {"Si": 0.01, "O": 0.41, "Hf": 0.02, "Lu": 0.02, "Mo": 0.55}, "threshold_shift_V": -0.526, "largest_force_left_eV_per_angstrom": 0.081, "dopants": {"Lu": {"effective_coordination_number": 5.25, "oxygen_bond_angstrom": 2.217, "share_of_its_oxygens_on_Si": 0.33, "share_of_its_oxygens_on_Hf": 0.39}, "Mo": {"effective_coordination_number": 4.0, "oxygen_bond_angstrom": 1.781, "share_of_its_oxygens_on_Si": 0.06, "share_of_its_oxygens_on_Hf": 0.47}}, "Si_O_Si_bridges": 44, "oxygens_on_one_Si": 8, "O_O_bonds": 0}, "structure_from_the_learned_potentials": {"cell_angstrom": [10.5, 10.5, 30.0], "elements": "Si Si O O Si O O Si O Si Si Si O O O O Si Si O O O O Si O O O O O Si O Si O O O O O Si O Si O Si O O O O O O O O O Si O Si Si Si Si O Si O O O O O Si Si O O O O O O Si O O O O O O Hf O O O O O Hf O O Hf O Hf O O Hf O O O Hf Hf O Hf Hf O O Hf O O O O Hf Hf O Hf Hf Hf O O O O Hf O O O O O O O Hf O Hf Hf O O Hf O O O O Hf Hf Hf O Hf O O O Lu Mo O O O O O O O O Lu Mo Lu O Mo O O O O O Mo O O Lu O", "tags": "10011110111001011101001010100101101010011100011111101000111000010011101011221221211222222111112112122221121222212121111222111111212221212121112211111111111111111111111111", "positions_angstrom": [[7.038, 4.396, 12.029], [10.06, 7.42, 6.312], [2.42, 7.739, 7.45], [3.574, 7.929, 9.755], [9.879, 3.635, 12.71], [0.793, 3.599, 9.504], [4.341, 4.25, 9.942], [6.4, 3.985, 6.858], [5.528, 9.949, 10.387], [1.882, 1.944, 11.915], [5.172, 8.041, 15.693], [7.18, 6.887, 6.006], [9.618, 8.591, 7.364], [2.419, 0.999, 13.052], [2.889, 2.609, 8.374], [0.679, 9.248, 9.742], [0.179, 4.977, 10.108], [7.75, 5.071, 9.388], [6.654, 5.325, 5.916], [9.324, 5.188, 9.323], [2.307, 5.9, 5.655], [6.117, 7.909, 5.275], [4.015, 4.41, 11.516], [0.992, 3.598, 6.849], [2.839, 3.321, 11.858], [8.722, 7.001, 5.446], [9.477, 7.683, 11.201], [6.251, 1.048, 8.422], [8.091, 9.01, 7.729], [5.446, 4.183, 12.367], [3.432, 8.661, 8.301], [1.888, 1.028, 10.553], [8.182, 3.31, 12.67], [0.709, 1.144, 8.296], [7.181, 4.041, 10.481], [4.889, 4.062, 7.428], [7.924, 7.156, 11.33], [2.571, 5.163, 8.129], [4.986, 8.916, 5.9], [1.772, 7.998, 11.694], [1.516, 0.092, 9.27], [9.496, 10.439, 13.706], [0.806, 8.001, 5.408], [0.138, 6.085, 7.073], [6.625, 2.439, 6.277], [5.801, 10.391, 13.032], [7.534, 0.998, 10.958], [0.912, 6.424, 9.957], [9.937, 3.983, 14.308], [7.308, 6.564, 9.927], [3.279, 7.526, 11.306], [2.778, 10.134, 8.293], [0.519, 7.873, 10.646], [1.266, 2.675, 8.183], [3.678, 4.028, 8.495], [6.469, 0.862, 6.798], [3.539, 5.963, 11.694], [5.671, 9.273, 11.847], [4.671, 7.82, 17.309], [7.447, 4.266, 8.058], [7.717, 10.283, 6.741], [4.834, 8.659, 7.506], [3.55, 8.438, 5.214], [6.825, 0.24, 9.741], [1.484, 5.181, 6.903], [7.299, 7.582, 7.491], [0.31, 2.382, 12.297], [7.854, 9.559, 9.217], [3.83, 8.719, 15.122], [5.354, 0.035, 5.873], [4.306, 8.455, 12.195], [2.321, 7.546, 5.836], [4.926, 3.742, 16.745], [6.934, 7.118, 18.129], [3.606, 4.356, 24.735], [6.051, 7.85, 24.783], [10.209, 0.303, 20.66], [6.371, 6.098, 22.971], [7.488, 0.851, 23.251], [6.411, 9.078, 15.882], [3.65, 6.095, 22.775], [0.983, 4.471, 17.12], [4.365, 1.458, 15.537], [8.905, 9.598, 22.774], [7.488, 4.35, 23.257], [8.859, 7.851, 24.732], [3.605, 0.851, 24.726], [2.239, 7.848, 23.253], [6.046, 0.846, 24.776], [5.652, 5.677, 17.179], [7.743, 1.065, 21.122], [2.434, 0.723, 21.142], [8.374, 9.653, 20.549], [7.023, 8.368, 11.904], [8.852, 0.853, 24.727], [3.282, 9.32, 19.555], [6.358, 9.142, 17.923], [10.153, 6.098, 24.36], [10.138, 8.246, 20.349], [2.24, 4.35, 23.257], [4.904, 9.596, 24.354], [6.37, 2.601, 22.969], [1.125, 9.599, 22.973], [10.275, 4.16, 18.825], [2.353, 4.355, 21.239], [6.05, 4.346, 24.786], [4.562, 3.984, 20.196], [8.898, 2.604, 22.775], [4.902, 6.097, 24.362], [2.236, 0.85, 23.255], [3.649, 2.606, 22.776], [0.197, 6.296, 20.887], [7.491, 7.848, 23.256], [3.022, 2.606, 20.376], [1.12, 6.098, 22.966], [3.726, 5.614, 18.239], [0.98, 9.5, 18.411], [7.699, 7.81, 21.162], [9.738, 2.242, 20.912], [8.857, 4.356, 24.732], [3.652, 9.596, 22.77], [1.119, 2.599, 22.965], [6.218, 9.579, 19.966], [5.232, 6.718, 20.353], [2.026, 7.59, 21.15], [10.157, 4.376, 20.973], [1.318, 9.523, 20.326], [9.294, 6.04, 19.187], [10.152, 9.598, 24.362], [3.521, 5.817, 20.376], [0.801, 7.846, 24.782], [0.795, 0.85, 24.784], [4.901, 2.599, 24.362], [4.899, 1.523, 20.496], [0.8, 4.346, 24.783], [1.479, 7.375, 17.043], [3.608, 7.849, 24.725], [4.532, 10.121, 20.797], [10.15, 2.599, 24.36], [7.121, 6.176, 20.022], [6.609, 4.634, 18.676], [6.473, 2.978, 19.947], [6.375, 9.597, 22.963], [8.898, 6.101, 22.774], [8.664, 2.897, 19.431], [3.837, 0.044, 14.111], [0.068, 9.409, 14.79], [0.473, 8.003, 13.955], [1.378, 5.776, 19.341], [7.256, 4.43, 21.156], [5.625, 6.551, 15.333], [8.336, 9.459, 18.545], [9.345, 3.24, 17.045], [4.738, 10.477, 17.63], [9.557, 8.826, 16.119], [9.903, 8.051, 18.074], [4.706, 2.005, 17.221], [7.762, 0.896, 13.025], [7.671, 5.869, 12.356], [2.221, 5.747, 17.11], [2.984, 5.58, 15.618], [3.284, 2.212, 18.311], [7.758, 2.035, 14.997], [10.313, 4.805, 11.701], [1.608, 10.106, 15.493], [8.555, 3.504, 15.534], [0.937, 2.676, 19.649], [6.292, 1.979, 18.099], [2.871, 9.283, 17.286], [7.384, 4.731, 15.862]]}, "structure_after_r2SCAN": {"cell_angstrom": [10.5, 10.5, 30.0], "elements": "Si Si O O Si O O Si O Si Si Si O O O O Si Si O O O O Si O O O O O Si O Si O O O O O Si O Si O Si O O O O O O O O O Si O Si Si Si Si O Si O O O O O Si Si O O O O O O Si O O O O O O Hf O O O O O Hf O O Hf O Hf O O Hf O O O Hf Hf O Hf Hf O O Hf O O O O Hf Hf O Hf Hf Hf O O O O Hf O O O O O O O Hf O Hf Hf O O Hf O O O O Hf Hf Hf O Hf O O O Lu Mo O O O O O O O O Lu Mo Lu O Mo O O O O O Mo O O Lu O", "tags": "10011110111001011101001010100101101010011100011111101000111000010011101011221221211222222111112112122221121222212121111222111111212221212121112211111111111111111111111111", "positions_angstrom": [[7.071, 4.34, 12.038], [10.06, 7.42, 6.312], [2.42, 7.739, 7.45], [3.59, 7.913, 9.744], [9.922, 3.555, 12.734], [0.8, 3.582, 9.508], [4.347, 4.242, 9.937], [6.4, 3.985, 6.858], [5.536, 9.948, 10.402], [1.942, 1.897, 11.935], [5.352, 7.68, 15.742], [7.18, 6.887, 6.006], [9.618, 8.591, 7.364], [2.532, 0.955, 13.048], [2.889, 2.609, 8.374], [0.686, 9.231, 9.735], [0.187, 4.943, 10.147], [7.752, 5.033, 9.407], [6.654, 5.325, 5.916], [9.327, 5.152, 9.37], [2.307, 5.9, 5.655], [6.117, 7.909, 5.275], [4.037, 4.383, 11.52], [0.992, 3.598, 6.849], [2.86, 3.297, 11.85], [8.722, 7.001, 5.446], [9.482, 7.657, 11.173], [6.251, 1.048, 8.422], [8.091, 9.01, 7.729], [5.471, 4.151, 12.357], [3.432, 8.661, 8.301], [1.911, 1.0, 10.556], [8.229, 3.264, 12.663], [0.709, 1.144, 8.296], [7.195, 3.987, 10.486], [4.889, 4.062, 7.428], [7.935, 7.112, 11.319], [2.571, 5.163, 8.129], [4.986, 8.916, 5.9], [1.789, 7.982, 11.675], [1.515, 0.087, 9.271], [9.536, 10.32, 13.845], [0.806, 8.001, 5.408], [0.138, 6.085, 7.073], [6.625, 2.439, 6.277], [5.839, 10.317, 13.072], [7.555, 0.968, 10.974], [0.919, 6.388, 9.97], [10.001, 3.83, 14.347], [7.295, 6.526, 9.923], [3.294, 7.502, 11.294], [2.778, 10.134, 8.293], [0.529, 7.848, 10.634], [1.266, 2.675, 8.183], [3.678, 4.028, 8.495], [6.469, 0.862, 6.798], [3.566, 5.944, 11.689], [5.69, 9.25, 11.854], [4.823, 7.462, 17.355], [7.447, 4.266, 8.058], [7.717, 10.283, 6.741], [4.834, 8.659, 7.506], [3.55, 8.438, 5.214], [6.828, 0.236, 9.75], [1.484, 5.181, 6.903], [7.299, 7.582, 7.491], [0.358, 2.306, 12.313], [7.848, 9.553, 9.215], [4.038, 8.406, 15.164], [5.354, 0.035, 5.873], [4.308, 8.444, 12.191], [2.321, 7.546, 5.836], [5.125, 3.36, 16.787], [7.068, 6.741, 18.245], [3.743, 3.956, 24.811], [6.188, 7.451, 24.859], [10.368, -0.088, 20.732], [6.508, 5.699, 23.046], [7.625, 0.451, 23.326], [6.624, 8.668, 15.967], [3.787, 5.696, 22.85], [1.069, 4.163, 17.171], [4.449, 1.076, 15.611], [9.042, 9.198, 22.85], [7.626, 3.95, 23.332], [8.996, 7.451, 24.807], [3.742, 0.452, 24.802], [2.377, 7.448, 23.328], [6.184, 0.446, 24.851], [5.808, 5.314, 17.264], [7.902, 0.678, 21.192], [2.581, 0.327, 21.214], [8.535, 9.256, 20.616], [7.031, 8.326, 11.887], [8.99, 0.453, 24.803], [3.454, 8.933, 19.619], [6.524, 8.77, 17.995], [10.29, 5.698, 24.436], [10.304, 7.854, 20.391], [2.377, 3.95, 23.333], [5.042, 9.196, 24.43], [6.507, 2.201, 23.044], [1.262, 9.199, 23.048], [10.409, 3.747, 18.87], [2.479, 3.964, 21.308], [6.187, 3.946, 24.862], [4.695, 3.586, 20.284], [9.036, 2.204, 22.85], [5.039, 5.697, 24.438], [2.374, 0.451, 23.331], [3.786, 2.207, 22.852], [0.368, 5.888, 20.938], [7.628, 7.448, 23.332], [3.161, 2.211, 20.446], [1.258, 5.698, 23.041], [3.892, 5.234, 18.315], [1.149, 9.137, 18.465], [7.859, 7.418, 21.237], [9.867, 1.852, 20.979], [8.994, 3.956, 24.808], [3.79, 9.196, 22.846], [1.257, 2.199, 23.041], [6.381, 9.202, 20.041], [5.383, 6.331, 20.446], [2.182, 7.206, 21.229], [10.299, 3.977, 21.027], [1.478, 9.138, 20.384], [9.466, 5.638, 19.242], [10.289, 9.198, 24.437], [3.678, 5.418, 20.459], [0.938, 7.446, 24.858], [0.933, 0.451, 24.86], [5.039, 2.199, 24.437], [5.045, 1.122, 20.58], [0.937, 3.947, 24.858], [1.674, 7.029, 17.096], [3.746, 7.45, 24.8], [4.696, 9.723, 20.879], [10.288, 2.199, 24.435], [7.271, 5.783, 20.115], [6.73, 4.253, 18.777], [6.606, 2.588, 20.013], [6.513, 9.197, 23.038], [9.036, 5.701, 22.85], [8.816, 2.502, 19.474], [3.773, -0.241, 14.154], [0.138, 9.206, 14.812], [0.408, 7.838, 13.865], [1.564, 5.409, 19.4], [7.401, 4.022, 21.235], [5.771, 6.172, 15.403], [8.505, 9.053, 18.613], [9.553, 2.744, 17.042], [4.904, 10.104, 17.69], [9.752, 8.574, 16.192], [10.088, 7.67, 18.124], [4.866, 1.637, 17.276], [7.804, 0.8, 13.065], [7.7, 5.823, 12.34], [2.374, 5.379, 17.198], [3.137, 5.158, 15.713], [3.455, 1.847, 18.378], [7.762, 1.927, 14.989], [10.36, 4.746, 11.743], [1.77, 9.81, 15.422], [8.714, 3.261, 15.626], [1.078, 2.285, 19.704], [6.44, 1.583, 18.182], [3.053, 8.924, 17.335], [7.683, 4.545, 16.148]]}, "run_times": ["melt and quench of 2 cells with the learned potential PET-MAD, 64 runs (170 atoms): 2,502 to 6,261 s each on 4 vCPUs (AMD EPYC, Intel Xeon).", "r²SCAN relaxation, 128 runs (170 atoms): 121 to 1,230 s each on 16 vCPUs (AMD EPYC, Intel Xeon).", "HSE06 single point, 4 runs (170 atoms): 420 to 879 s each on 16 vCPUs (AMD EPYC)."]}